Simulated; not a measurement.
{"formula": "In2Se2S", "space_group": "I4_1md", "property": "point defect", "of": {"defect": "S vacancy"}, "method": {"name": "r²SCAN+rVV10 supercell at one k-point, searched from several starting structures in PBEsol, corrected for its size, and set against HSE06's band edges", "program": "VASP 6.6.1, with our DFT code for the band edges and the permittivity, and pydefect 0.10.1 for the correction", "known_error": "Seven anion vacancies' levels were 0.6 eV from measured ones on average; formation energies were 0.5 eV off for Schottky and Frenkel pairs, nearly all in halides, and a like calculation of neutral oxygen vacancies was 0.8 eV off."}, "notes": ["Charges from +2 to −2 were calculated, in a supercell of 50 atoms whose images lie 12.0 Å apart. There, at one mean-value k-point, away from Γ, VASP relaxed twelve defect structures with PBEsol, and then, with r²SCAN+rVV10, the best at each charge that the defect held. A relaxation stops, often at its first step in the second functional, once it is predicted to gain under 4 meV more in the first or 8 meV in the second, and that gain is counted. One that runs out of steps may have up to 50 meV left. The size correction (after Kumagai and Oba) uses a static permittivity of 7.1 to 8.3 by axis.", "The remaining notes are on the crystal's structure and ground state.", "The gap in r²SCAN+rVV10 is typically 20 to 30% too narrow, by our tests."], "caution": "Some of these results are doubtful; see the notes after them.", "structure": {"cell": {"a": 7.421, "c": 11.952}, "sites": [["In", "8b", 0, 0.2388, 0], ["Se", "8b", 0, 0.24, 0.2171], ["S", "4a", 0, 0, 0.6297]], "relaxed_in": "r²SCAN+rVV10", "starting_structure": "a calculated one from the Alexandria database"}, "values": {"stable_charges": null, "transition_levels": null, "formation_energy_with_fermi_level_at_valence_band_top_eV": null, "formation_energy_with_fermi_level_in_mid_gap_eV": null}, "ground_state": {"method": "r²SCAN+rVV10", "program": "our DFT code", "energy_above_hull_meV_per_atom": 86, "magnetic_order": "none"}, "notes_on_the_results": {"notes": ["The band edges are HSE06's, by our DFT code, 2.4 eV apart. Aligned by the mean electrostatic potential, HSE06's valence-band top lies 0.29 eV below r²SCAN+rVV10's, and its conduction-band bottom 0.24 eV above r²SCAN+rVV10's, whose gap is 1.83 eV with the supercell's settings. Unless it is said below, a deep level stays put while those edges move, so its depth changes by that edge's shift.", "The defect's levels aren't settled, since at a charge of +2 the whole cell rearranged. Started from the same rearrangement, the perfect supercell gains nothing that matters in PBEsol, so the rearrangement is the defect's own, and reaches too far for this cell.", "The study goes on without counting those runs of the defect, so none of the numbers below is settled. That leaves no calculated state at a charge of +2, though one there may be stable. It may lie far lower, so any formation energy below may be far too high, and any charge beyond those that were calculated is a guess. As the Fermi level rises through the gap, the defect's charge goes from 0 to −1. (0/−1) lies 2.24 eV above the valence-band top and 0.12 eV below the conduction-band bottom.", "At a charge of 0, its 2 nearest In (at first 2.41 Å away) move about 0.4 Å inwards. At a charge of −1, with one unpaired electron and 63% of the atoms' spin on two In and one Se, its 2 nearest In (at first 2.41 Å away) move about 0.4 Å inwards.", "Formation energy, not settled: 0.57 eV with the Fermi level in mid-gap (0.57 eV at the valence-band top and 0.46 eV at the conduction-band bottom), under the conditions of growth that favour the defect most, with a chemical potential, counted from the element at 0 K, of −0.92 eV for S, in equilibrium with solid In₂S₃ from the Materials Project, solid In₂Se₃ (structure by analogy) and solid InSe from the Materials Project. Under the conditions that favour it least, it costs 0.75 eV more. These energies put the crystal 86 meV per atom above its competing phases of other formulas, so it is taken as level with them, which narrows the chemical potentials' range or fixes them.", "At a charge of +2 at least one starting structure didn't settle, or rearranged the whole cell, and is left out.", "These further numbers aren't settled. A state at a charge of +2 isn't counted, since the whole cell rearranged. If it is counted, then by r²SCAN+rVV10's own states, at +2, 0, −1 and −2, (+2/0) lies 0.17 eV above the valence-band top."]}, "run_times": {"this_property": ["Our DFT code, r²SCAN single point, 2 runs (10 atoms): 5 s (3×3×3 k-mesh) and 13 s (5×5×5 k-mesh) on 4 vCPUs (Intel Xeon).", "Our DFT code, r²SCAN single point with band energies, 4 runs (10 atoms): from 9 s (3×3×3 k-mesh, bands at 8 k-points) to 32 s (3×3×3 k-mesh, bands at 42 k-points) on 4 vCPUs (Intel Xeon), summing to 72 s.", "Our DFT code, HSE06 single point with band energies (10 atoms, 3×3×3 k-mesh, bands at 2 k-points): 61 s on 16 vCPUs (AMD EPYC).", "Our DFT code, r²SCAN DFPT Γ-point phonons, permittivity and Born charges with their ground state (10 atoms, 75 k-points, further k-points of its own for the field's response): 85 s on 4 vCPUs (AMD EPYC 9R45).", "pydefect, finite-size charge corrections, 12 runs: 2 s each on 4 vCPUs, summing to 24 s.", "Its runs, timed or not, include those on the perfect crystal, and any on an element, but not those behind its hull of competing phases."]}}